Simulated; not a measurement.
{"formula": "PdSn2", "space_group": "I4_1/acd", "property": "relaxed structure and ground state", "method": {"name": "MS2", "program": "VASP 6.6.1", "in_general": "The crystal is relaxed with density functional theory in VASP, a plane-wave PAW code, using MS2, a meta-GGA functional, with spin. DFT starts from a learned potential's guess (PET-MAD or PET-OMat) where that lies near the starting structure, and from the starting structure too where the guess goes far. A few collinear magnetic orders are tried wherever a moment survives, and the relaxation keeps the starting symmetry unless such an order lowers it. All this is at 0 K, for perfectly ordered crystals, without zero-point energy, spin–orbit coupling, a Hubbard U or long-range dispersion forces. VASP gives the energies, forces and stresses, and our own optimiser moves the atoms and the cell, with the stress corrected for the finite cutoff. In our tests, runs on one structure settled in states up to 0.17 eV per atom apart, and volumes were up to 8% too small."}, "structure": {"origin_choice": 2, "cell": {"a": 6.487, "c": 24.36}, "sites": [["Pd", "16d", 0, 0.25, 0.3168], ["Sn", "16e", 0.2478, 0, 0.25], ["Sn", "16f", 0.1587, 0.4087, 0.125]], "relaxed_in": "MS2", "starting_structure": "a measured one from the Crystallography Open Database", "before_relaxation": {"space_group": "I4_1/acd", "origin_choice": 2, "cell": {"a": 6.491, "c": 24.353}, "sites": [["Pd", "16d", 0, 0.25, 0.3167], ["Sn", "16e", 0.2474, 0, 0.25], ["Sn", "16f", 0.1578, 0.4078, 0.125]]}}, "values": {"volume_Å3_per_atom": 21.36, "density_g_per_cm3": 8.91, "formation_energy_eV_per_atom": -0.438, "band_gap_eV": 0.0, "magnetic_order": "none"}, "measured": ["Measured at an unlisted temperature: a = 6.491 Å and c = 24.353 Å (Solid State Sciences 6, 147, 2004; COD 1536200). The relaxed volume is 0.1% smaller. In the measured cell, the relaxed fractional coordinates put every atom within 0.01 Å of its measured place."], "notes_on_the_results": {"notes": ["Relaxed PdSn₂: space group I4_1/acd, 24 atoms in the primitive cell, 21.36 Å³ per atom, 8.91 g/cm³", "Neighbours: Pd has 8 Sn (2 at 2.80 and 6 at 2.82 Å) and 1 Pd at 2.83 Å. Sn1 has 4 Pd (2 at 2.80 and 2 at 2.82 Å) and 6 Sn (2 at 3.16 and 4 at 3.24 Å). Sn2 has 4 Pd at 2.82 Å and 3 Sn (1 at 2.91 and 2 at 3.16 Å).", "Formation energy: −0.438 eV per atom, from fcc Pd (space group Fm-3m, ferromagnetic in MS2, unlike the real metal) and white Sn (space group I4_1/amd; MS2 puts this form 43 meV per atom lower than grey Sn).", "Magnetism: no moments. No lower state came from starting with parallel spins.", "Band gap (MS2): none, so it is a metal. The density of states at the Fermi level, averaged over about 0.1 eV, is 0.38 per eV per atom."]}, "run_times": {"this_calculation": ["The learned potential PET-MAD, first guess at the structure, which DFT may not use (24 atoms): 11 s on 4 vCPUs (AMD EPYC).", "VASP, MS2 single point (24 atoms, 9 k-points, spin-polarised, light settings): 21 min on 4 vCPUs (AMD EPYC).", "VASP, MS2 single point, 3 runs (24 atoms): from 9.1 min (75 k-points, light settings) to 18 min (100 k-points) on 16 vCPUs (AMD EPYC), summing to 43 min.", "The learned potential PET-OMat, finite-difference Hessian to precondition DFT's relaxation (24 atoms): 8 s on 4 vCPUs (Intel Xeon).", "VASP, MS2 relaxation (24 atoms, 75 k-points, 4 steps): 47 min on 16 vCPUs (AMD EPYC).", "VASP, MS2 single point with band energies (24 atoms, 100 k-points, bands at 49 k-points): 74 min on 16 vCPUs (AMD EPYC).", "Together these used 45 vCPU-hours."]}}